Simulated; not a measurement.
{"formula": "Sr2CdZnO2Se2", "space_group": "P3m1", "property": "vacancy", "of": {"defect": "Se vacancy", "site": ["Se", "1b", "1/3", "2/3", 0.8091], "charge": 0}, "method": {"name": "r²SCAN supercell, relaxed in a fixed cell", "program": "dft", "known_error": "In 25 pure metals the vacancy's energy was 0.3 eV from the measured one on average and up to 1.1 eV off, and five vacancies other than O's in compounds with a gap were 0.2 to 1.1 eV too low; no alloy or metallic compound was checked, and of magnetic compounds only two oxides, whose O vacancies were 0.3 and 0.9 eV too high."}, "notes": ["It is in a supercell of 72 atoms that repeats every 12.2 Å.", "In the compound the chemical potential of Se is at most its element's, and wherever it is lower, the vacancy costs less by as much.", "Only the neutral defect was calculated, though in a crystal with a gap a charged one may cost less.", "An element's sites are numbered in the order in which the structure lists them.", "The remaining notes are on the crystal's structure and ground state.", "The gap of an oxide of Zn, Cd, In or tetravalent Sn in r²SCAN is often half the real one."], "values": {"formation_energy_with_its_atom_put_in_its_element_eV": 2.27, "the_same_with_no_atom_moved_eV": 3.5, "element_as": "trigonal Se (space group P3_121)", "change_of_net_moment_muB": 0.0}, "structure": {"cell": {"a": 4.071, "c": 12.198}, "sites": [["Sr", "1a", 0, 0, 0], ["Sr", "1b", "1/3", "2/3", 0.479], ["Cd", "1c", "2/3", "1/3", 0.7105], ["Zn", "1c", "2/3", "1/3", 0.21], ["O", "1c", "2/3", "1/3", 0.0558], ["O", "1c", "2/3", "1/3", 0.5362], ["Se", "1a", 0, 0, 0.2856], ["Se", "1b", "1/3", "2/3", 0.8091]], "relaxed_in": "r²SCAN", "starting_structure": "a calculated one from the Open Quantum Materials Database"}, "ground_state": {"method": "r²SCAN", "program": "dft", "energy_above_hull_meV_per_atom": 13, "magnetic_order": "none"}, "notes_on_the_results": {"notes": ["Of the sites that DFT relaxed, the cheapest is Se2.", "Relaxing moves the nearest atoms: 3 Cd by 0.51 Å inwards. The distances that shorten by 0.4 Å or more, to under 3.6 Å, are 3 Cd–Cd from 4.07 to 3.06 Å.", "The crystal's gap in r²SCAN is 2.12 eV, and the vacancy leaves no level deep in it, and no free electrons or holes. Its filled levels lie in the valence band or near it, so any electrons that it frees lie that low, which doesn't rule out a deep donor.", "A learned potential (PET-OMat) gave DFT its first guess, and found no other low minimum by pushing the atoms around this vacancy. From the undistorted crystal, DFT reached the same energy. A further site was relaxed only with that potential, which puts Se1 higher, though it can misrank them."]}, "run_times": {"this_property": ["The learned potential PET-OMat, relaxations of a supercell with a vacancy (71 atoms, 2 defect positions): 47 s on 16 vCPUs (AMD EPYC).", "r²SCAN relaxation in a fixed cell, 3 runs (4 k-points): from 35 s (72 atoms, 5 steps) to 46 s (71 atoms, 6 steps) on 16 vCPUs (Intel Xeon), summing to 2.1 min.", "r²SCAN single point, 5 runs (71 atoms): from 22 s (4 k-points, spin-polarised) to 61 s (16 k-points) on 16 vCPUs (Intel Xeon), summing to 3.1 min.", "r²SCAN single point, 3 runs: from 7 s (8 atoms, 36 k-points) to 50 s (71 atoms, 4 k-points) on 4 vCPUs (Intel Xeon), summing to 67 s.", "Together these used 1.7 vCPU-hours.", "Its runs, timed or not, include those on the perfect crystal, but not any shared ones behind its element's energy."]}}